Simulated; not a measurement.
{"step": "Ta(HI)(NH)I2* → Ta(NH)I2* + HI*", "face": "ε-TaN(10-11)", "about": "Part of a network of reactions for the thermal atomic layer deposition of TaN on itself. The slab was cut from the crystal at rev-vdW-DF2's lattice (a = 5.210, c = 2.913 Å), and is 9.2 Å thick, with its lowest 58% of atoms held and N outermost. In rev-vdW-DF2 it had the lowest surface energy of 12 endings with the film's own formula, of 4 low-index faces that aren't polar, each in its smallest cell. In rev-vdW-DF2's tests of this slab with Cl, CO and an adatom, a finer k-mesh than the energies' moved an energy of adsorption by up to 0.02 eV (0.7%), a wider cell (where the site was the same) by 0.006 eV (0.3%), and more held layers by 0.03 eV (1.1%), where the percentages are of those energies' mean size. Vibrations are taken on a rigid slab, so by the reduced mass the stretch of a bond to one of its N, other than H's, can be a quarter or more too low. The film is taken to be this form of the crystal, though it may grow in another, or be amorphous.", "method": "Plane-wave PAW DFT in our DFT code. rev-vdW-DF2 made the structures and vibrations, from starts that learned potentials proposed, and r²SCAN+rVV10, optB88-vdW and RPBE are single points on those structures. optB88-vdW is close kin to rev-vdW-DF2, so their agreement shows little, and RPBE has no dispersion, so it binds large fragments too weakly. A star marks what is adsorbed. Each fragment is alone in its cell on a clean face, where a film that grows is crowded and rough. Energies are electronic, with no zero-point energy unless they say so. The slab is Ta48N48, with its lowest 56 atoms held, in a cell of 1.12 nm² by 27.5 Å, with a dipole correction. Its k-mesh is 2×2 shifted for structures and 3×3 shifted for energies, which are extrapolated from a Gaussian smearing of 0.2 eV. Each energy had a search for lower electronic states. rev-vdW-DF2's also tested for a magnet, and the other methods have spin only where it found one. Wavenumbers are with the slab held still, so by the reduced mass the stretch of a bond to one of its atoms is too low, by up to about half where that atom is much the lighter. Reactants and products are each at their lowest found, and apart, from runs that aren't among those timed here. Atoms count as bonded within 1.22 times the sum of their covalent radii plus 0.1 Å, and hollows of different stacking aren't told apart.", "search": "The learned potential PET-MAD began 18 scans and 40 guesses with the bonds half made, and refined the lowest, which it also tried at 24 other places. Another learned potential climbed from 32 copies of the lowest tops. DFT tried 4 of the lowest paths, and a lower one may exist. Moves between sites and conformers are taken to be faster than the step. One calculator jumped between all these structures, which is the likely cause of any warning on its trajectory's energy.", "known_errors": ["Against 15 barriers of small molecules on Ru, Rh, Ir and NiAl, derived from measurements (three are those of functionals that match molecular beams, one of them RPBE), the mean absolute error was 0.41 eV (46% of the mean size) in rev-vdW-DF2, 0.50 (55%) in r²SCAN+rVV10, 0.35 (39%) in optB88-vdW and 0.16 (18%) in RPBE. On average rev-vdW-DF2 put the 7 from the gas 0.56 eV (77%) too low, the 5 splittings on the surface 0.29 eV (31%) too low and the 3 recombinations 0.28 eV (22%) too high. In rev-vdW-DF2, 29 differences between them of over 0.2 eV (0.87 on average) were 58% off, and 86% had the right sign. So rev-vdW-DF2 missed our pass mark (0.2 eV and 25%, with differences under 50% off and 85% right in sign). RPBE met it. Trends between faces are barely tested. No measured case had a halogen, a precursor or a large ligand, or was on Mo or a silicide.", "In all 26 whole reactions that were checked against tabulated enthalpies (of metal halides, carbonyls and RuO₄), all four methods put the way from the gaseous precursor to the film too far uphill, by a mean 1.6 to 1.9 eV a molecule (47% to 57% of the mean size). Their spread doesn't show this error, and how it's shared among the steps is unknown.", "A random 162 steps were searched again on PET-MAD alone, about three times as hard and from another seed. In rev-vdW-DF2 its top was over 0.1 eV lower (about 14% of a typical barrier) in 24, and that much higher in 11. Only 10 of the lower ones were converged saddles that lead to the products, and those were at most 0.5 eV lower.", "As a test of the program alone, VASP made r²SCAN+rVV10 single points on the same structures for 1099 steps of smaller fragments without spin. Its barriers differed from our DFT code's by a mean 0.004 eV (0.6% of their mean size), and by at most 0.03."], "outcome": "On the lowest proposed path DFT couldn't converge this step's saddle, so the barrier is only an estimate, which may be too high or too low. The top is no stationary point: DFT relaxed it with its reacting coordinates held where PET-MAD's path was highest, and with springs on any other bond within the adsorbate that was about to part. Its distances from the slab were held too, as a first relaxation slid away from that point or was otherwise unsound. ", "reaction_energy_eV": {"rev-vdW-DF2": -0.91, "r²SCAN+rVV10": -1.1, "optB88-vdW": -1.03, "RPBE": -1.15, "range": "0.24 eV, 23% of their mean size (0.19 eV without RPBE)", "signs": "agree"}, "in_rev-vdW-DF2": {"apart": {"Ta(HI)(NH)I2*": "Ta to 2 N and 4 Ta; I to 1 Ta; I to 2 Ta; N to 2 Ta", "Ta(NH)I2*": "Ta to 1 N and 4 Ta; I to 1 Ta; N to 2 Ta", "HI*": "I to 2 Ta"}, "at_the_top": {"bonds_to_the_slab_Å": {"Ta1–N(s)": [1.99, 2.07], "Ta1–Ta(s)": [2.67, 3.2, 3.23, 3.23], "I4–Ta(s)": [2.99], "I5–Ta(s)": [3.08], "N6–Ta(s)": [2.14, 2.35]}, "own_bonds_Å": {"I2–H3": 1.64, "Ta1–I4": 2.97, "Ta1–I5": 2.89, "Ta1–N6": 2.07, "N6–H7": 1.03}, "bader_charge_e": -0.41, "bader_charges_e": {"Ta1": 1.75, "I2": 0.02, "H3": -0.04, "I4": -0.54, "I5": -0.53, "N6": -1.45, "H7": 0.38}, "work_function_eV": {"clean": 4.28, "with_it": 4.15}, "d_band_centre_of_the_bonded_atoms_when_clean_eV": 0.92, "largest_move_of_a_slab_atom_Å": 0.31, "wavenumbers_cm-1": "5i 16 28 30 51 58 65 88 101 123 159 168 196 240 293 468 528 712 749 2079 3354", "structure_Å": "Ta1 0.00 0.00 0.98; I2 2.77 -1.23 4.59; H3 2.63 0.17 3.75; I4 -2.51 1.10 2.12; I5 1.48 2.22 2.10; N6 1.64 -1.26 0.88; H7 2.02 -1.75 1.70; Ta(s) -1.31 -0.06 -1.34; Ta(s) 0.61 2.56 -0.83; Ta(s) 0.66 -2.65 -0.75; N(s) 0.76 0.51 -0.87; Ta(s) 2.87 -0.17 -0.49; N(s) -1.01 -1.55 0.24; Ta(s) -2.48 2.54 -0.49"}}, "notes": ["In RPBE the top lies below the reactants or the products, so the barrier is only the rise to the higher of those."], "run_times": ["a search for a fragment's poses with the learned potential PET-MAD (103 atoms): 1,055 s on 16 vCPUs (AMD EPYC).", "a search for a step's saddles with the learned potential PET-MAD (103 atoms): 1,967 s on 16 vCPUs (AMD EPYC).", "rev-vdW-DF2 search for a saddle and its ends in our DFT code, with the learned potential PET-MAD choosing the steps, 3 runs (103 atoms): 1,632 to 8,361 s each on 16 vCPUs (AMD EPYC, Intel Xeon).", "rev-vdW-DF2 relaxation of a slab in our DFT code (96 atoms): 72 s on 16 vCPUs (AMD EPYC).", "rev-vdW-DF2 single point on a slab in our DFT code, with a search for lower electronic states, 3 runs (96 to 103 atoms): 88 to 974 s each on 16 vCPUs (AMD EPYC, Intel Xeon).", "r²SCAN+rVV10 single point on a slab in our DFT code, with a search for lower electronic states, 2 runs (96 to 103 atoms): 280 to 715 s each on 16 vCPUs (AMD EPYC, Intel Xeon).", "optB88-vdW single point on a slab in our DFT code, with a search for lower electronic states, 2 runs (96 to 103 atoms): 127 to 406 s each on 16 vCPUs (Intel Xeon).", "RPBE single point on a slab in our DFT code, with a search for lower electronic states, 2 runs (96 to 103 atoms): 103 to 107 s each on 16 vCPUs (AMD EPYC, Intel Xeon).", "searches for saddles and their ends with a learned potential, and not DFT (103 atoms): 36 s on one shared H100.", "rev-vdW-DF2 relaxation of a held top in our DFT code, with the learned potential PET-MAD choosing the steps, 2 runs (103 atoms): 124 to 439 s each on 16 vCPUs (AMD EPYC).", "rev-vdW-DF2 force constants of an adsorbate by finite differences in our DFT code, 2 runs (103 atoms): 1,296 to 1,368 s each on 16 vCPUs (AMD EPYC, Intel Xeon)."]}